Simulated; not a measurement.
{"formula": "BaMg2F6", "space_group": "P4/mmm", "property": "phonon spectrum", "method": {"name": "harmonic phonons by finite displacements in r²SCAN", "program": "The DFT code for the forces and phonopy 4.13 for the interpolation, with our own scripts for the force constants and sums", "known_error": "In our tests of r²SCAN on insulators without moments, the highest optical frequency at Γ, without any longitudinal shift, was typically 1.3% from the measured one (91 crystals) and the entropy at 298 K 1.2% (62), with nine in ten within about 6 and 4%, but one soft polar mode was 30% too low."}, "notes": ["The force constants are from frozen waves at 12 distinct wavevectors, on a superlattice that is at least 15 Å across.", "The LO–TO splitting is from Born charges and ε∞ found by perturbation theory with r²SCAN.", "The optical frequencies at Γ are without the shift of the longitudinal modes.", "The sums over the modes are given whether or not the crystal survives to each temperature, and leave out anharmonicity and thermal expansion.", "An instability between the calculated wavevectors could be missed, as could a weak one to a uniform strain.", "The Debye temperature is that of a Debye spectrum with the same mean frequency, and can lie far from the usual one, which rests on the sound waves.", "The dispersion's lines are in the reciprocal axes of the conventional cell, and run from Γ up to the wave that doubles the primitive cell. A point with * is interpolated, which is least sure for the lowest branches, and can make a real mode imaginary. At ζ = 0 the longitudinal modes have their shift for that direction.", "The remaining notes are on the crystal's structure and ground state.", "The gap of a halide in r²SCAN is typically 25 to 35% too narrow, by our tests."], "structure": {"cell": {"a": 3.951, "c": 8.314}, "sites": [["Ba", "1a", 0, 0, 0], ["Mg", "2h", 0.5, 0.5, 0.2761], ["F", "1c", 0.5, 0.5, 0], ["F", "1d", 0.5, 0.5, 0.5], ["F", "4i", 0, 0.5, 0.2277]], "relaxed_in": "r²SCAN", "starting_structure": "a calculated one, made by putting other elements into a structure from the Materials Project or the Crystallography Open Database and relaxing it with the learned potential PET-OMat"}, "values": {"has_imaginary_modes": false, "highest_frequency_cm-1": 702, "optical_frequencies_at_gamma_cm-1": [120, 120, 139, 139, 154, 158, 158, 218, 230, 234, 234, 234, 266, 274, 274, 286, 286, 324, 428, 428, 432, 432, 492, 644], "highest_longitudinal_frequency_at_gamma_cm-1": 700, "frequencies_at_zone_boundary_cm-1": {"Z": [31, 31, 78, 109, 109, 131, 148, 148, 155, 155, 219, 229, 233, 233, 276, 276, 276, 284, 284, 294, 371, 428, 428, 431, 431, 491, 702], "M": [73, 98, 98, 104, 133, 133, 140, 152, 200, 200, 236, 243, 243, 295, 295, 300, 314, 315, 331, 362, 362, 382, 382, 407, 457, 462, 631], "R": [85, 90, 95, 117, 129, 158, 167, 186, 195, 209, 223, 233, 241, 242, 255, 258, 276, 277, 312, 404, 405, 409, 424, 428, 430, 443, 641], "X": [93, 95, 108, 110, 112, 146, 163, 180, 202, 205, 220, 234, 237, 241, 243, 244, 278, 299, 324, 389, 409, 414, 424, 429, 444, 445, 635], "A": [104, 119, 119, 124, 124, 140, 152, 167, 182, 182, 195, 258, 258, 288, 288, 301, 314, 315, 330, 372, 372, 373, 373, 396, 449, 470, 635]}, "dispersion_cm-1": {"(ζ, 0, 0)": {"ζ = 0": [0, 0, 0, 120, 134, 139, 139, 154, 158, 164, 218, 230, 234, 234, 234, 266, 274, 274, 286, 324, 362, 428, 428, 432, 492, 523, 644], "ζ = 1/4": [57, 65, 106, 117, 123, 128, 166, 166, 185, 204, 210, 213, 228, 236, 243, 262, 281, 292, 308, 324, 370, 426, 430, 436, 465, 500, 640], "ζ = 1/2": [93, 95, 108, 110, 112, 146, 163, 180, 202, 205, 220, 234, 237, 241, 243, 244, 278, 299, 324, 389, 409, 414, 424, 429, 444, 445, 635]}, "(ζ, ζ, 0)": {"ζ = 0": [0, 0, 0, 120, 134, 139, 139, 154, 158, 164, 218, 230, 234, 234, 234, 266, 274, 274, 286, 324, 362, 428, 428, 432, 492, 523, 644], "ζ = 1/4": [80, 89, 112, 121, 123, 124, 169, 176, 187, 189, 206, 230, 248, 252, 272, 288, 291, 298, 316, 320, 371, 390, 393, 445, 463, 500, 637], "ζ = 1/2": [73, 98, 98, 104, 133, 133, 140, 152, 200, 200, 236, 243, 243, 295, 295, 300, 314, 315, 331, 362, 362, 382, 382, 407, 457, 462, 631]}, "(0, 0, ζ)": {"ζ = 0": [0, 0, 0, 120, 120, 139, 139, 158, 158, 160, 218, 230, 234, 234, 266, 274, 274, 286, 286, 288, 382, 428, 428, 432, 432, 492, 700], "ζ = 1/4*": [22, 22, 50, 114, 114, 144, 144, 148, 156, 156, 218, 230, 233, 233, 272, 275, 275, 285, 285, 290, 377, 428, 428, 431, 431, 491, 701], "ζ = 1/2": [31, 31, 78, 109, 109, 131, 148, 148, 155, 155, 219, 229, 233, 233, 276, 276, 276, 284, 284, 294, 371, 428, 428, 431, 431, 491, 702]}}, "density_of_states": {"bin_width_cm-1": 40, "percent_of_modes": [0, 3, 11, 8, 13, 10, 13, 12, 3, 7, 8, 6, 2, 0, 0, 2, 2, 0]}, "mean_frequency_cm-1": 269, "mean_frequency_by_element_cm-1": {"Ba": 119, "Mg": 334, "F": 273}, "debye_temperature_of_the_mean_frequency_K": 517, "widest_gap_cm-1": 108, "branch_groups": [{"branches": 26, "range_cm-1": [0, 523], "kinetic_energy_percent": {"F": 66, "Mg": 22, "Ba": 12}}, {"branches": 1, "range_cm-1": [631, 702], "kinetic_energy_percent": {"F": 72, "Mg": 27}}], "zero_point_energy_meV_per_atom": 50.1, "vibrational_free_energy_meV_per_atom": {"50 K": 50, "100 K": 48, "200 K": 36, "298 K": 16, "600 K": -87, "1000 K": -280}, "vibrational_entropy_J_per_K_mol_atoms": {"50 K": 1.6, "100 K": 6.2, "200 K": 16.1, "298 K": 24.0, "600 K": 40.0, "1000 K": 52.4}, "isochoric_heat_capacity_J_per_K_mol_atoms": {"50 K": 3.6, "100 K": 10.2, "200 K": 18.1, "298 K": 21.3, "600 K": 23.9, "1000 K": 24.6}, "isochoric_specific_heat_at_298_K_J_per_g_K": 0.638, "mean_on_site_force_constant_N_per_m": {"Ba": 141, "Mg": 185, "F": 102}, "rms_displacement_along_one_axis_at_298_K_Å": {"Ba": 0.084, "Mg": 0.088, "F": 0.111}, "rms_displacement_along_one_axis_at_0_K_Å": {"Ba": 0.035, "Mg": 0.052, "F": 0.065}, "rms_displacement_by_axis_at_298_K_Å": {"Ba": {"c": 0.092, "perpendicular to c": 0.079}, "Mg": {"c": 0.098, "perpendicular to c": 0.083}, "F": {"c": 0.113, "perpendicular to c": 0.11}}}, "ground_state": {"method": "r²SCAN", "program": "dft", "energy_above_hull_meV_per_atom": 44, "magnetic_order": "none"}, "notes_on_the_results": {"notes": ["The zone's boundary is listed only where a wave doubles the cell. The softest mode there has 54% of its kinetic energy on Ba, 31% on F and 15% on Mg, and moves the atoms mostly perpendicular to c. Ba moves furthest."]}, "run_times": {"this_property": ["r²SCAN single point, 32 runs: from 8 s (9 atoms, 64 k-points) to 17 s (18 atoms, 32 k-points) on 4 vCPUs (AMD EPYC), summing to 7.5 min.", "r²SCAN single point, 26 runs (36 atoms, 16 k-points): 8 to 16 s each on 16 vCPUs (AMD EPYC), summing to 4.8 min.", "r²SCAN DFPT permittivity and Born charges with their ground state (9 atoms, 64 k-points, further k-points of its own for the field's response): 7 s on 4 vCPUs (Intel Xeon 6975P-C).", "phonopy, phonon spectrum and thermal properties from given force constants (9 atoms): 2 s on 4 vCPUs (AMD EPYC).", "phonopy, phonon density of states from given force constants (9 atoms): 1 s on 4 vCPUs (AMD EPYC).", "phonopy, phonon dispersion from given force constants (9 atoms): 1 s on 4 vCPUs (AMD EPYC).", "Together these used 1.8 vCPU-hours."]}}